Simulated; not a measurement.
{"formula": "Ba2SnO4", "space_group": "I4/mmm", "property": "Seebeck coefficient against doping and temperature", "of": {"carriers": "holes"}, "method": {"name": "Boltzmann equation at a constant relaxation time, on HSE06's bands with spin–orbit coupling", "program": "The DFT code and BoltzTraP2 26.3.1", "known_error": "In our only tests with gaps over 1 eV in r²SCAN, on three oxides and TiCoSb, whose gaps reach 2.2 eV, it fell short of all 14 measured coefficients, typically by a third. Our tests had bands that were fitted to HSE06's levels at fewer k-points."}, "notes": ["Each mass is that of one parabolic band with as many holes and the same conductivity or Seebeck coefficient.", "The values without an axis are for grains of all orientations side by side.", "While one sign of carrier conducts, the coefficient depends on how the relaxation time changes with energy, and not on its length. The second set of values has scattering in proportion to the density of states, which in doped crystals missed measurements by more, nearly always falling short, and sometimes had the wrong sign.", "Doping only moves the Fermi level in the static crystal's bands, which is crude at 10²¹ per cm³. Phonon drag and polarons are left out, and whether the crystal can be so doped or so heated isn't calculated.", "The remaining notes are on the crystal's structure and ground state.", "The gap in r²SCAN is typically 20 to 30% too narrow, by our tests."], "caution": "Some of these results are doubtful; see the notes after them.", "values": {"net_doping_per_cm3": [1e+18, 1e+19, 1e+20, 1e+21], "seebeck_coefficient_microvolt_per_K": {"300 K": [711, 513, 318, 144], "600 K": [804, 606, 408, 216], "900 K": [860, 661, 463, 268]}, "seebeck_coefficient_with_scattering_by_density_of_states_microvolt_per_K": {"300 K": [639, 441, 246, 77], "600 K": [735, 537, 339, 150], "900 K": [796, 598, 400, 207]}, "seebeck_coefficient_by_axis_microvolt_per_K": {"a": {"300 K": [709, 511, 315, 140], "600 K": [804, 605, 408, 216], "900 K": [872, 673, 475, 282]}, "c": {"300 K": [714, 516, 321, 149], "600 K": [804, 606, 408, 215], "900 K": [845, 646, 448, 251]}}, "conductivity_over_relaxation_time_1e18_per_ohm_m_s": {"300 K": [0.014, 0.14, 1.4, 12], "600 K": [0.0096, 0.096, 0.95, 8.8], "900 K": [0.007, 0.07, 0.69, 6.5]}, "conductivity_over_relaxation_time_by_axis_1e18_per_ohm_m_s": {"a": {"300 K": [0.011, 0.11, 1.1, 10], "600 K": [0.0078, 0.078, 0.77, 7.0], "900 K": [0.0058, 0.058, 0.57, 5.4]}, "c": {"300 K": [0.019, 0.19, 1.8, 17], "600 K": [0.013, 0.13, 1.3, 12], "900 K": [0.0093, 0.093, 0.93, 8.7]}}, "fermi_level_below_the_valence_band_top_eV": {"300 K": [-0.15, -0.09, -0.03, 0.05], "600 K": [-0.36, -0.25, -0.13, 0.0], "900 K": [-0.61, -0.43, -0.25, -0.07]}, "conductivity_mass_in_electron_masses": {"300 K": [2.0, 2.0, 2.1, 2.3], "600 K": [2.9, 2.9, 3.0, 3.2], "900 K": [4.0, 4.1, 4.1, 4.3]}, "seebeck_mass_in_electron_masses": {"300 K": [5.4, 5.4, 5.5, 5.8], "600 K": [5.5, 5.5, 5.5, 5.5], "900 K": [5.7, 5.7, 5.7, 5.7]}, "highest_power_factor_over_relaxation_time_1e10_W_per_m_K2_s": {"300 K": 26, "600 K": 41, "900 K": 47}, "doping_at_that_power_factor_per_cm3": {"300 K": 1e+21, "600 K": 1e+21, "900 K": 1e+21}, "seebeck_coefficient_at_that_power_factor_microvolt_per_K": {"300 K": 147, "600 K": 216, "900 K": 268}, "gap_of_these_bands_eV": 4.37}, "structure": {"cell": {"a": 4.159, "c": 13.311}, "sites": [["Ba", "4e", 0, 0, 0.3538], ["Sn", "2a", 0, 0, 0], ["O", "4c", 0, 0.5, 0], ["O", "4e", 0, 0, 0.1552]], "relaxed_in": "r²SCAN", "starting_structure": "a measured one from the Crystallography Open Database"}, "ground_state": {"method": "r²SCAN", "program": "dft", "energy_above_hull_meV_per_atom": 0, "magnetic_order": "none"}, "notes_on_the_results": {"notes": ["HSE06's levels were calculated at every k-point. A rough fit to them, from r²SCAN's bands, served only to choose the first of those k-points.", "The bands have a gap of 4.37 eV, against a gap of 3.45 eV in r²SCAN with spin–orbit coupling.", "Within 0.3 eV of their top, the valence bands have maxima at a point near k = (0.3, 0, 0.01) (4 valleys), at the zone-boundary point k = (0.5, 0.5, 0) (2 valleys, 0.05 eV lower), at the zone-boundary point k = (0, 0, 1) (one valley, 0.17 eV lower), at the zone-boundary point k = (0.5, 0.5, 0) (2 valleys, 0.18 eV lower) and further off at other points. Here k is in the reciprocal axes of the conventional cell. Valleys with a barrier of under 15 meV between them count as one. Where two bands cross, the interpolation can make the crossing look like a valley.", "The sums count the calculated bands' states within 1.2 eV of the band edges, with BoltzTraP2's limit on the Fermi function's argument (fd._FD_XMAX) set to 60. For the second set, our script finds the mean squared velocity at each energy in bins of 0.005 meV, on up to eight randomly shifted k-meshes.", "BoltzTraP2 interpolated the bands from 158 k-points that symmetry leaves distinct, and misses further points near the edges by about 1 meV. As a check, the sums were repeated with those further points in the interpolation, with other random shifts. That changes the given tables of Seebeck coefficients and conductivities by 1% or less, with a coefficient's size taken as at least 86 μV/K and at most 500.", "The highest power factor is sought among the dopings of 10¹⁷ to 10²¹ per cm³ that give the coefficient the carriers' own sign, and leave the Fermi level within 0.5 eV of the gap. At 600 and 900 K it is still rising at one of those limits."]}, "run_times": {"this_property": ["r²SCAN+SOC single point with band energies, 3 runs (7 atoms, 72 k-points): from 11 s (bands at 48 k-points) to 17 s (bands at 131 k-points) on 16 vCPUs (AMD EPYC), summing to 41 s.", "r²SCAN+SOC single point with band energies, 2 runs (7 atoms, 72 k-points): 18 s (bands at 12 k-points) and 23 s (bands at 19 k-points) on 4 vCPUs (Intel Xeon).", "Gaussian-process model of a hybrid's correction to the bands, 3 runs: 1 to 2 s each on 4 vCPUs (AMD EPYC), summing to 4 s.", "HSE06+SOC single point with band energies, 2 runs (7 atoms, 75 k-points, light settings): 6.0 min (bands at 16 k-points) and 6.8 min (bands at 20 k-points) on 16 vCPUs (AMD EPYC).", "HSE06+SOC single point with band energies, 2 runs (7 atoms, 75 k-points, light settings): 3.3 min (bands at 116 k-points) and 4.5 min (bands at 117 k-points) on 16 vCPUs (Intel Xeon).", "BoltzTraP2, band interpolation and Boltzmann transport, 2 runs (7 atoms, 9 bands): 17 s (158 irreducible k-points) and 20 s (198 irreducible k-points) on 4 vCPUs (AMD EPYC).", "BoltzTraP2, band interpolation and search for valleys (7 atoms, 9 bands, 158 irreducible k-points): 5 s on 4 vCPUs (AMD EPYC).", "Together these used 5.8 vCPU-hours."]}}